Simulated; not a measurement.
{"defect": "interstitial H", "place": "1.2 Å into the amorphous Al₂O₃ from interface 1, the upper As-terminated (001) face of GaAs under Al₂O₃", "stack": "Al₂O₃ on As-terminated GaAs(001)", "series": ["interstitial H in a stack of Al₂O₃ on As-terminated GaAs(001), by its depth at interface 1, the upper As-terminated (001) face of GaAs under Al₂O₃"], "model": "The clean cell has 242 atoms and is 11.3 × 11.3 Å in the plane. It repeats 19 Å of GaAs and 12 Å of amorphous Al₂O₃, with no vacuum. The cell is a periodic stack of 19 Å of GaAs(001), at its own r²SCAN lattice in the plane, and 12 Å of amorphous Al₂O₃, of about 3.1 g/cm³. The channel's two faces have 12 As–Al and 4 As–H bonds, and 4 As–As between their own atoms. The film has just enough oxygen to close every shell. The learned potentials NEP89 and PET-MAD melted the film and cooled it over about 110 ps, with restraints that kept the faces' chosen bonds, the layers and a small dipole, and kept it from crystallising. It was chosen from several such quenches for a clean gap and a weak field in the channel, in r²SCAN. r²SCAN made and undid 24 defects in it, to let it settle, and relaxed its atoms and its period. A real interface has many local structures, and this is only one model. Its faces' As was allowed to bond to the film's metal but not to O, which sets a large dipole. Eight As atoms there are threefold. In HSE06 the film's bands, and probably its defects' levels with them, lie 1.0 eV lower against the channel than on a cation-terminated (001) face, and the barrier for electrons is 0.4 eV in place of 1.4. Measured barriers are nearer the latter.", "method": "Plane-wave PAW DFT in our DFT code, with waves that fade out about a cutoff of 510 eV and end at 561, the one k-point (¼, ¼, ¼) and 0.01 eV of Gaussian smearing. The meta-GGA r²SCAN and the screened hybrid HSE06 each relaxed all the atoms, at a fixed lattice. The learned potential PET-MAD, which knows no charge, relaxed 74 starts near this site and proposed 28 forms. Rough neutral single points, and then the relaxed states' orbitals, suggested which charges could be stable with the Fermi level between about -1.6 and 1.5 eV on HSE06's scale below. No charge past ±4 was tried, nor past ±2 in a cell that differs from the clean one only by an O atom or an added H. r²SCAN relaxed the likeliest forms, and some that were built by rule, with the charge +1, 0 or −1. In each charge that it held, it also relaxed any new form among the lowest two that another learned potential found from those forms and 32 or more distortions. That search had two rounds, whose starts and forms are counted together, repeats included. The second had more and other distortions, and handed up to twice as many forms to r²SCAN. HSE06 relaxed the lowest of them and further starts, with the charge +1, 0 or −1. Each charge's lowest state was then solved again, in every functional, with a free spin and a search for lower electronic states. A charge counts only if it stays at the defect. Its periodic images are removed by this study's own solution of Komsa and Pasquarello's model, with a Gaussian charge and a fitted dipole between layers of calculated permittivity, lined up at the far atoms. As a check, HSE06 relaxed each state again in a cell of twice the area, without that search. A layer's band edges are calculated apart, in the same functional on a k-mesh, and lined up by the potential at its inner atoms. They are the bulk material's, and lack a thin layer's confinement, though a monolayer's are those of the lone sheet. A crystal's have r²SCAN's shift from spin–orbit coupling, which nothing else has, and a glass's lie in the tails of its bands. No energy has vibrations or temperature.", "known_errors": "Against 10 measured levels of dangling bonds at Si and SiC under SiO₂, HSE06 was 0.58 eV off on average (28% of the gap). That failed our check, as it did no better between like cases than predicting no change. On Si its +1/0 levels were on average 0.31 eV too low (28%), and its 0/−1 levels 0.13 eV too high (12%). On SiC those of a C adatom over a second-layer C, which may not be the measured centre, were 2.01 eV too high (62%). Against 46 measured levels of main-group defects in bulk crystals, placed in the middle of such stacks' channels, HSE06 gave a value for 43, and was 0.13 eV off on average (7% of the gap). That missed our marks, but beat predicting no change between like cases. Against 24 measured levels of transition metals placed likewise, HSE06 was 0.18 eV off on average (13% of the gap). That passed our check. Against 9 measured levels in insulators, which are less surely assigned, HSE06 gave a value for 7, and was 0.54 eV off on average (8% of the insulator's calculated gap), mostly too low. That missed our marks, but beat predicting no change between like cases. Against 36 measured valence offsets at insulators, HSE06 was 0.73 eV off on average (36% of their size), mostly too low. That missed our marks, but beat predicting no change between like cases. HSE06's isotropic hyperfine couplings were a median of 22% from 9 measured ones. That missed our marks, but beat predicting no change between like cases. This stack's HSE06 barrier for holes from GaAs into amorphous Al₂O₃, as a mean over its interfaces, is 1.01 eV (36%) over the median of 3 laboratories' measurements, which span 0.7 eV. This stack's HSE06 barrier for electrons from the valence edge of GaAs into amorphous Al₂O₃, as a mean over its interfaces, is 1.87 eV (54%) under the median of 2 laboratories' measurements. A 4×4 k-mesh moved r²SCAN's formation energies of seven defects by up to 0.03 eV (about 1%) in a stack on Si that is 12 Å wide, and a Si vacancy's by 0.18 eV (about 5%) in one of 11 Å. The search for forms had one round unless the method says two, and it can miss a lower one, above all in a glass. After one round, a harder search put some charge over 0.1 eV lower in r²SCAN in 18 of 70 random defects, by 0.55 eV on average (19% of those formation energies) and up to 1.3. After two, a third round did so in 8 of 50 others, by 0.47 eV on average (23% of those formation energies) and up to 1.0. A state with fewer than two unpaired electrons had our DFT code's light search for lower electronic states, and its standard one lowered none of 180 such states. In 139 defects, VASP's r²SCAN levels on the same structures differed by 0.02 eV on average (0.8% of the first layer's HSE06 gap).", "notes": ["In charge −1 the atoms ended in different forms in HSE06 and r²SCAN, so part of their difference is one of structure.", "A cell of twice the area moves HSE06's energy of charge +1 by -0.38 eV and −1 by -0.16 eV, so the values aren't converged to better than that.", "In a cell of twice the area, charge +1 relaxed to other bonds, which is part of its change there.", "The defect may have further levels in its own layer's wider gap, since a charge whose orbital lies in the bands of GaAs can't be kept on it here.", "A level within about 1 eV of an edge of amorphous Al₂O₃ may be that of a carrier which the glass traps by itself, beside the defect."], "conventions": "Edges, levels and orbitals count from each functional's own valence edge of GaAs, where that layer comes nearest to the defect. A formation energy has the Fermi level there, and exchanges atoms with H₂ molecules. Atoms keep their numbers in the clean stack. The near atoms' places count from the defect's centre, with z across the layers. Each is at its periodic image nearest that, so a bond may cross the cell's edge. An IAO charge is an atom's charge in our DFT code's intrinsic atomic orbitals. A distortion includes any shift of whole layers against each other, which so small a cell can exaggerate.", "band_edges_eV": {"HSE06": {"GaAs": {"valence": 0.0, "conduction": 1.25}, "amorphous Al₂O₃": {"valence": -3.97, "conduction": 1.47}}, "HISS": {"GaAs": {"valence": 0.0, "conduction": 1.62}, "amorphous Al₂O₃": {"valence": -4.56, "conduction": 1.94}}, "TASK": {"GaAs": {"valence": 0.0, "conduction": 1.56}, "amorphous Al₂O₃": {"valence": -3.69, "conduction": 2.43}}, "r²SCAN": {"GaAs": {"valence": 0.0, "conduction": 0.85}, "amorphous Al₂O₃": {"valence": -3.33, "conduction": 1.04}}, "G₀W₀ from HSE06, in the bulk crystal, on HSE06's scale, with no like correction to the defect's levels": {"known_error": "G₀W₀'s edges aren't shown to be better than the hybrids'. It has no vertex terms or vibrations, its gap of Si is 1.41 eV, or 26% over the 1.12 measured at room temperature, and a start from r²SCAN made seven crystals' gaps 6 to 15% narrower.", "GaAs": {"valence": -0.58, "conduction": 0.91}}}, "lowest held charges as the Fermi level rises through the gap of GaAs": {"HSE06": ["+1", "−1"], "HISS": ["+1", "−1"], "TASK": ["0", "−1"], "r²SCAN": ["+1", "−1"]}, "charge_transition_levels": [{"charges": "+1/0", "eV": {"HSE06": 0.61, "HISS": 0.72, "TASK": -0.02, "r²SCAN": 0.25}, "against GaAs": {"in the gap": ["HSE06", "HISS", "r²SCAN"], "under the valence edge": ["TASK"]}, "in_HSE06": {"both_charges_can_be_the_lowest": false, "mass_weighted_distortion_angstrom_root_u": 12.2, "note": "The two charges differ in their bonds, so the distortion and any relaxation energy include that rebonding, which may have a barrier.", "from the edges of GaAs, eV": {"over_valence": 0.61, "under_conduction": 0.64}, "from the edges of amorphous Al₂O₃, eV": {"over_valence": 4.57, "under_conduction": 0.86}, "eV in a cell of twice the area": 0.89}}, {"charges": "+1/−1", "eV": {"HSE06": 0.37, "HISS": 0.54, "TASK": 0.01, "r²SCAN": 0.09}, "against GaAs": {"in the gap": ["HSE06", "HISS", "TASK", "r²SCAN"]}, "in_HSE06": {"both_charges_can_be_the_lowest": true, "mass_weighted_distortion_angstrom_root_u": 12.9, "note": "The two charges differ in their bonds, so the distortion and any relaxation energy include that rebonding, which may have a barrier.", "from the edges of GaAs, eV": {"over_valence": 0.37, "under_conduction": 0.88}, "from the edges of amorphous Al₂O₃, eV": {"over_valence": 4.33, "under_conduction": 1.1}, "eV in a cell of twice the area": 0.48}}, {"charges": "0/−1", "eV": {"HSE06": 0.13, "HISS": 0.36, "TASK": 0.04, "r²SCAN": -0.08}, "against GaAs": {"in the gap": ["HSE06", "HISS", "TASK"], "under the valence edge": ["r²SCAN"]}, "in_HSE06": {"both_charges_can_be_the_lowest": false, "mass_weighted_distortion_angstrom_root_u": 8.4, "note": "The two charges differ in their bonds, so the distortion and any relaxation energy include that rebonding, which may have a barrier.", "from the edges of GaAs, eV": {"over_valence": 0.13, "under_conduction": 1.12}, "from the edges of amorphous Al₂O₃, eV": {"over_valence": 4.09, "under_conduction": 1.34}, "at the fixed atoms of charge 0": {"vertical_level_eV": 0.53, "relaxation_energy_eV": 0.41}, "at the fixed atoms of charge −1": {"vertical_level_eV": -0.31, "relaxation_energy_eV": 0.43}, "eV in a cell of twice the area": 0.06}}], "U = E(q+1) + E(q−1) − 2E(q), in eV, by q": {"0": {"HSE06": -0.48, "HISS": -0.36, "TASK": 0.05, "r²SCAN": -0.33}}, "charge_states": [{"charge": "+1", "formation_energy_eV": {"HSE06": 0.03, "HISS": -0.3, "r²SCAN": 0.3}, "in_HSE06": {"net_spin_moment_mu_B": 0, "atoms": [{"atom": "H243", "bonds_angstrom": {"Al144": 1.609}, "iao_charge": -0.26}, {"atom": "Al165", "bonds_angstrom": {"O149": 1.769, "O129": 1.776, "O170": 1.793, "O218": 1.812}, "bond_angles_degrees": [88.5, 98.9, 103.6, 109.6, 122.3, 136.4], "iao_charge": 1.36, "iao_charge_in_the_clean_stack": 1.31}, {"atom": "O186", "bonds_angstrom": {"Al140": 1.716, "Al144": 1.847, "Al160": 1.891}, "bond_angles_degrees": [102.2, 124.2, 133.2], "iao_charge": -0.91, "iao_charge_in_the_clean_stack": -0.9}, {"atom": "O172", "bonds_angstrom": {"Al128": 1.698, "Al191": 1.738}, "bond_angles_degrees": [165.4], "iao_charge": -0.95, "iao_charge_in_the_clean_stack": -0.91}, {"atom": "Al190", "bonds_angstrom": {"O199": 1.72, "O201": 1.752, "O156": 1.768, "O131": 1.833}, "bond_angles_degrees": [99.6, 103.5, 107.1, 108.9, 116.4, 119.0], "iao_charge": 1.38, "iao_charge_in_the_clean_stack": 1.35}], "new_bonds_angstrom": {"As101–As104": 2.5, "Al144–H243": 1.61, "Al160–O186": 1.89}, "broken_bonds_angstrom": {"Al165–O186": 3.34, "O172–Al190": 2.8}, "largest_move_of_a_host_atom_angstrom": {"within 5 Å": 2.01, "beyond": 0.49}, "included_correction_for_periodic_images_eV": -0.05, "near_atoms_angstrom": {"H243": [-0.02, 0.14, 0.0], "Al144": [0.35, 1.38, 0.96], "O189": [-2.04, -1.19, 0.56], "Al192": [-0.7, -2.42, 0.28], "O218": [0.71, -2.06, 1.31], "O186": [2.17, 1.29, 0.69], "O188": [-1.83, 1.82, 0.6], "Al242": [-2.73, 0.39, 0.08], "O170": [0.3, 0.74, 2.7], "Al165": [0.82, -0.97, 2.76], "Al140": [3.19, 0.11, -0.04], "As101": [0.67, 1.89, -2.56], "O237": [0.8, 3.07, 1.21], "As104": [2.46, 0.15, -2.37], "As103": [-0.03, -3.25, -1.94], "Al230": [2.57, -2.49, 1.37], "O149": [2.58, -1.06, 2.63], "O129": [-0.43, -1.6, 3.85], "Al160": [2.8, 2.78, 1.67], "O201": [-2.64, 3.06, 2.96], "O156": [-0.12, 4.39, 3.28], "O131": [-0.97, 2.18, 4.95], "Al190": [-1.52, 3.73, 4.14], "Al128": [-2.53, -5.13, 1.74], "O172": [-2.28, -5.01, 3.42], "O199": [-2.14, 4.67, 5.43], "Al191": [-2.47, -4.9, 5.14]}}, "change of HSE06's formation energy in a cell of twice the area, eV": -0.38, "higher_forms_without_the_electronic_search": {"r²SCAN": [{"eV_higher": 0.5, "net_spin_moment_mu_B": 0, "new_bonds_angstrom": {"O186–H243": 0.98}, "broken_bonds_angstrom": {"Al165–O186": 3.01}}, {"eV_higher": 0.57, "net_spin_moment_mu_B": 0, "new_bonds_angstrom": {"O186–H243": 1.01}, "broken_bonds_angstrom": {"Al165–O186": 2.89}}, {"eV_higher": 0.67, "net_spin_moment_mu_B": 0, "new_bonds_angstrom": {"O186–Al192": 1.88, "O186–H243": 1.0}, "broken_bonds_angstrom": {"O109–Al207": 2.46, "Al140–O186": 3.46, "O164–Al192": 2.74, "Al165–O186": 3.28}}, {"eV_higher": 1.27, "net_spin_moment_mu_B": 0, "new_bonds_angstrom": {"O126–Al192": 1.82, "O189–H243": 0.98}, "broken_bonds_angstrom": {"O126–Al213": 2.94, "O189–Al192": 3.3}}]}}, {"charge": "0", "formation_energy_eV": {"HSE06": 0.64, "HISS": 0.42, "r²SCAN": 0.55}, "in_HSE06": {"net_spin_moment_mu_B": 1, "atoms": [{"atom": "H243", "bonds_angstrom": {"Al144": 1.617}, "iao_charge": -0.26}, {"atom": "As104", "bonds_angstrom": {"Al140": 2.396, "Ga89": 2.445, "Ga96": 2.457}, "bond_angles_degrees": [110.3, 122.8, 126.9], "iao_charge": -0.08, "iao_charge_in_the_clean_stack": -0.35}, {"atom": "Al165", "bonds_angstrom": {"O149": 1.772, "O170": 1.773, "O129": 1.791, "O218": 1.803}, "bond_angles_degrees": [88.8, 100.4, 102.9, 110.8, 125.4, 131.2], "iao_charge": 1.35, "iao_charge_in_the_clean_stack": 1.31}, {"atom": "O186", "bonds_angstrom": {"Al140": 1.719, "Al144": 1.852, "Al160": 1.913}, "bond_angles_degrees": [100.9, 124.0, 134.0], "iao_charge": -0.91, "iao_charge_in_the_clean_stack": -0.9}, {"atom": "O172", "bonds_angstrom": {"Al128": 1.702, "Al191": 1.735}, "bond_angles_degrees": [166.2], "iao_charge": -0.95, "iao_charge_in_the_clean_stack": -0.91}, {"atom": "Al190", "bonds_angstrom": {"O199": 1.724, "O201": 1.752, "O156": 1.766, "O131": 1.838}, "bond_angles_degrees": [99.1, 103.2, 106.7, 109.3, 116.6, 119.4], "iao_charge": 1.38, "iao_charge_in_the_clean_stack": 1.35}], "new_bonds_angstrom": {"Al144–H243": 1.62, "Al160–O186": 1.91}, "broken_bonds_angstrom": {"Al165–O186": 3.34, "O172–Al190": 2.77}, "largest_move_of_a_host_atom_angstrom": {"within 5 Å": 1.41, "beyond": 0.43}, "hirshfeld_spins": {"As104": 0.69}, "hyperfine_couplings_MHz": [{"atom": "As104", "isotope": "As-75", "isotropic": 89.4, "principal_values": [-146.6, -142.8, 557.6]}, {"atom": "Ga96", "isotope": "Ga-69", "isotropic": -61.7, "principal_values": [-65.6, -60.4, -59.2]}, {"atom": "As86", "isotope": "As-75", "isotropic": 34.8, "principal_values": [23.0, 24.0, 57.4]}, {"atom": "As88", "isotope": "As-75", "isotropic": 27.4, "principal_values": [17.5, 18.2, 46.4]}], "localised_orbitals": [{"eV": 0.47, "spin": "down", "filling": 0.0, "share_on_the_near_atoms": 0.67, "largest_shares": {"As104": 0.59}}], "included_correction_for_periodic_images_eV": -0.02, "near_atoms_angstrom": {"H243": [0.0, 0.0, 0.0], "Al144": [0.37, 1.4, 0.72], "O189": [-2.04, -1.22, 0.56], "Al192": [-0.68, -2.42, 0.25], "O218": [0.73, -2.1, 1.3], "O186": [2.2, 1.25, 0.56], "O188": [-1.83, 1.77, 0.6], "O170": [0.31, 0.76, 2.61], "Al242": [-2.73, 0.35, 0.05], "Al165": [0.81, -0.94, 2.67], "As101": [0.0, 2.45, -2.01], "Al140": [3.25, 0.02, -0.03], "O237": [0.88, 3.04, 1.21], "As104": [2.92, -0.3, -2.38], "As103": [-0.05, -3.28, -1.95], "O149": [2.58, -1.08, 2.63], "Al230": [2.58, -2.54, 1.4], "Ga96": [1.35, -1.87, -3.44], "O129": [-0.4, -1.59, 3.82], "Al160": [2.78, 2.74, 1.61], "O201": [-2.63, 3.03, 2.95], "O156": [-0.11, 4.36, 3.25], "O131": [-0.96, 2.16, 4.92], "Al190": [-1.51, 3.71, 4.11], "Ga89": [4.47, 1.08, -3.66], "Al128": [-2.51, -5.17, 1.72], "O172": [-2.27, -5.06, 3.4], "O199": [-2.11, 4.65, 5.42], "Al191": [-2.45, -4.92, 5.12]}}, "change of HSE06's formation energy in a cell of twice the area, eV": -0.09, "higher_forms_without_the_electronic_search": {"r²SCAN": [{"eV_higher": 0.06, "net_spin_moment_mu_B": 1, "new_bonds_angstrom": {"O133–Al210": 1.83, "Al140–H243": 1.57, "Al230–H243": 1.71}, "broken_bonds_angstrom": {"O133–Al140": 3.08}}]}}, {"charge": "−1", "formation_energy_eV": {"HSE06": 0.76, "HISS": 0.78, "r²SCAN": 0.48}, "in_HSE06": {"net_spin_moment_mu_B": 0, "atoms": [{"atom": "H243", "bonds_angstrom": {"Al192": 1.711, "Al144": 1.772}, "bond_angles_degrees": [141.0], "iao_charge": -0.25}, {"atom": "O164", "bonds_angstrom": {"Al119": 1.684, "Al128": 1.703}, "bond_angles_degrees": [116.0], "iao_charge": -0.95, "iao_charge_in_the_clean_stack": -0.9}, {"atom": "Al192", "bonds_angstrom": {"H243": 1.711, "O218": 1.769, "O189": 1.818, "As103": 2.454}, "bond_angles_degrees": [88.6, 93.7, 114.4, 114.9, 116.3, 122.2], "iao_charge": 1.01, "iao_charge_in_the_clean_stack": 1.11}, {"atom": "Al165", "bonds_angstrom": {"O149": 1.771, "O170": 1.778, "O129": 1.802, "O218": 1.804}, "bond_angles_degrees": [87.2, 99.8, 104.0, 115.5, 117.9, 131.3], "iao_charge": 1.34, "iao_charge_in_the_clean_stack": 1.31}, {"atom": "O186", "bonds_angstrom": {"Al140": 1.749, "Al144": 1.833, "Al160": 1.948}, "bond_angles_degrees": [99.9, 122.2, 137.6], "iao_charge": -0.91, "iao_charge_in_the_clean_stack": -0.9}], "new_bonds_angstrom": {"Al144–H243": 1.77, "Al160–O186": 1.95, "Al192–H243": 1.71}, "broken_bonds_angstrom": {"O164–Al192": 2.91, "Al165–O186": 3.16}, "largest_move_of_a_host_atom_angstrom": {"within 5 Å": 1.28, "beyond": 0.16}, "included_correction_for_periodic_images_eV": 0.07, "near_atoms_angstrom": {"H243": [0.0, -0.04, -0.24], "Al144": [0.36, 1.43, 0.68], "Al192": [-0.34, -1.7, -0.02], "O189": [-2.0, -1.23, 0.56], "O218": [0.86, -1.9, 1.26], "O188": [-1.76, 1.68, 0.59], "O186": [2.17, 1.13, 0.64], "O170": [0.29, 0.78, 2.56], "Al242": [-2.76, 0.31, 0.03], "Al165": [0.92, -0.88, 2.74], "As101": [0.01, 2.42, -1.98], "Al140": [3.27, -0.01, -0.09], "O237": [0.93, 3.04, 1.16], "As104": [2.52, 0.09, -2.32], "As103": [-0.01, -3.16, -1.97], "Al230": [2.64, -2.51, 1.42], "O149": [2.68, -1.1, 2.72], "Al119": [-3.0, -2.52, 1.23], "O129": [-0.36, -1.57, 3.8], "Al160": [2.79, 2.71, 1.59], "O164": [-2.0, -3.86, 1.03], "Al128": [-2.56, -5.32, 1.7]}}, "change of HSE06's formation energy in a cell of twice the area, eV": -0.16, "higher_forms_without_the_electronic_search": {"r²SCAN": [{"eV_higher": 0.04, "net_spin_moment_mu_B": 0, "new_bonds_angstrom": {"Al144–H243": 1.77, "Al160–O186": 1.96, "Al192–H243": 1.71}, "broken_bonds_angstrom": {"O164–Al192": 2.9, "Al165–O186": 3.16}}, {"eV_higher": 0.24, "net_spin_moment_mu_B": 0, "new_bonds_angstrom": {"Al144–H243": 1.89, "Al192–H243": 1.69}, "broken_bonds_angstrom": {"O164–Al192": 2.8}}, {"eV_higher": 0.29, "net_spin_moment_mu_B": 0, "new_bonds_angstrom": {"Al144–H243": 1.66}}, {"eV_higher": 0.49, "net_spin_moment_mu_B": 0, "new_bonds_angstrom": {"Al119–H243": 1.82, "O189–Al226": 2.02, "Al192–H243": 1.78}, "broken_bonds_angstrom": {"O132–Al174": 2.7, "O189–Al192": 2.8}}, {"eV_higher": 0.52, "net_spin_moment_mu_B": 0, "new_bonds_angstrom": {"Al144–H243": 1.73, "Al165–H243": 1.77}, "broken_bonds_angstrom": {"O132–Al174": 2.51, "O172–Al190": 2.73}}, {"eV_higher": 0.57, "net_spin_moment_mu_B": 0, "new_bonds_angstrom": {"O189–Al226": 2.02, "Al192–H243": 1.63}, "broken_bonds_angstrom": {"O132–Al174": 2.74, "O172–Al190": 2.74, "O189–Al192": 2.81}}]}}], "agreement_of_the_functionals": {"formation_energies_of_one_sign": "2 of 3"}, "run_times": ["r²SCAN relaxation in our DFT code (242 atoms): 146 s on 16 vCPUs (AMD EPYC).", "search of the defect's forms with the learned potential PET-MAD, 2 runs (243 atoms): 331 to 455 s each on 16 vCPUs (Intel Xeon).", "r²SCAN single point with a search for lower states in our DFT code (242 atoms): 100 s on 32 vCPUs (AMD EPYC).", "r²SCAN rough single points on the proposed forms in our DFT code, 8 runs (243 atoms): 60 to 307 s each on 16 vCPUs (AMD EPYC 9755, Intel Xeon 6975P-C, Intel Xeon Platinum 8488C).", "r²SCAN relaxation in our DFT code, 33 runs (242 to 243 atoms): 13 to 31 s each on one H100.", "relaxations with a learned potential, and not DFT, 6 runs (243 atoms): 9 to 18 s each on one shared H100.", "r²SCAN single point with a search for lower states in our DFT code, 4 runs (243 atoms): 14 to 17 s each on one H100.", "HSE06 relaxation in our DFT code, 2 runs (242 to 484 atoms): 32 to 51 s each on one H200.", "HSE06 single point with a search for lower states in our DFT code (242 atoms): 48 s on one H200.", "HSE06 relaxation in our DFT code, 9 runs (243 to 485 atoms): 20 to 123 s each on one H100.", "HSE06 single point with a search for lower states in our DFT code, 6 runs (243 atoms): 46 to 84 s each on one H100.", "HISS single point with a search for lower states in our DFT code, 3 runs (243 atoms): 61 to 63 s each on one H100.", "HISS single point with a search for lower states in our DFT code (242 atoms): 74 s on one H200.", "TASK single point with a search for lower states in our DFT code, 3 runs (243 atoms): 14 to 17 s each on one H100.", "TASK single point with a search for lower states in our DFT code (242 atoms): 99 s on 32 vCPUs (AMD EPYC)."]}